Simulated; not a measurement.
{"formula": "LiO2", "space_group": "Pnnm", "property": "electronic permittivity and Born charges", "method": {"name": "HSE06 perturbation theory, with the ions held, on the structure from r²SCAN, in its magnetic order and averaged over that order's domains", "program": "dft", "known_error": "In our tests of HSE06 on 15 magnetic insulators, beside four in which it gave no value or didn't finish, the electronic permittivity was typically 6% from the measured one, and no crystal's mean error was much over 10%, except in two compounds of Eu, whose values were 20 and 51% too high."}, "notes": ["The indices and the reflectance, at normal incidence, hold well below the gap and above the vibrations, and the polarisability is by Clausius and Mossotti's relation. A single permittivity is a mean over directions, and the single index and the reflectance follow from the mean electronic permittivity. The principal indices are listed lowest first, and the birefringence is their spread.", "Tensors have x along a and y in the plane of a and b, and a Born tensor is that of the atom at its site's listed position, with a row for each direction of the field.", "The structure's stability wasn't tested in HSE06.", "The remaining notes are on the crystal's structure and ground state.", "r²SCAN can choose the wrong magnetic order, or give one to a crystal that really has none."], "caution": "Some of these results are doubtful; see the notes after them.", "values": {"electronic_permittivity": 2.74, "refractive_index": 1.66, "principal_refractive_indices": [1.591, 1.647, 1.725], "birefringence": 0.134, "reflectance_below_the_gap": 0.061, "electronic_polarisability_Å3_per_formula_unit": 2.35, "electronic_permittivity_tensor": [[2.71, 0, 0], [0, 2.53, 0], [0, 0, 2.98]], "born_charges_e": [{"site": "Li", "mean": 1.13, "tensor": [[1.28, -0.27, 0], [0.23, 1.08, 0], [0, 0, 1.04]]}, {"site": "O", "mean": -0.57, "tensor": [[-0.64, -0.06, 0], [-0.01, -0.54, 0], [0, 0, -0.52]]}]}, "structure": {"cell": {"a": 4.052, "b": 4.835, "c": 2.741}, "sites": [["Li", "2a", 0, 0, 0], ["O", "4g", 0.1218, 0.4087, 0]], "relaxed_in": "r²SCAN", "starting_structure": "a calculated one from the Alexandria database"}, "ground_state": {"method": "r²SCAN", "program": "dft", "energy_above_hull_meV_per_atom": 40, "magnetic_order": "antiferromagnetic"}, "notes_on_the_results": {"notes": ["Where the gap without exact exchange is narrow or closed, as it is here, HSE06's electronic permittivity can be far off.", "The remaining notes are on the crystal's structure and ground state.", "In r²SCAN, a gap as narrow as this crystal's is often half the real one, or less."]}, "run_times": {"this_property": ["HSE06 single point (12 atoms, 72 k-points, spin-polarised): 12 s on 16 vCPUs (AMD EPYC).", "HSE06 DFPT permittivity and Born charges with their ground state (12 atoms, 72 k-points, further k-points of its own for the field's response, spin-polarised): 2.1 min on 16 vCPUs (AMD EPYC).", "Together these used 37 vCPU-minutes."]}}